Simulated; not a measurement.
{"formula": "LaMnGaO5", "space_group": "Pbam", "property": "refractive index and optical absorption", "method": {"name": "r²SCAN+U by independent particles, moved to HSE06's gap, without excitons, local fields, phonons or spin–orbit coupling", "program": "dft", "known_error": "We have no test on magnets, and in our tests on 54 other crystals with direct gaps over 1.2 eV, it missed the refractive index measured below the gap by 3% on average."}, "notes": ["In a magnet one shift for all transitions is crude, and those within an ion's own shell, which colour many such crystals, are missing. r²SCAN+U misplaces the f levels of La, so the transitions from or to them are unreliable.", "The onsets share the error of HSE06's gap. In our tests on 44 magnetic insulators of 3d metals, HSE06 missed the measured gap, mostly an edge of absorption, by 0.7 eV on average, and was usually too wide.", "The remaining notes are on the crystal's structure and ground state.", "In our tests on oxides, the gap in r²SCAN with a U missed measured ones by 0.5 eV on average, and was about as often too wide as too narrow.", "r²SCAN+U can choose the wrong magnetic order, or give one to a crystal that really has none."], "structure": {"cell": {"a": 7.64, "b": 8.685, "c": 5.731}, "sites": [["La", "4g", 0.1416, 0.3288, 0], ["Mn", "4e", 0, 0, 0.2572], ["Ga", "4h", 0.1092, 0.6426, 0.5], ["O", "4f", 0, 0.5, 0.2805], ["O", "4g", 0.1503, 0.0504, 0], ["O", "4h", 0.1551, 0.065, 0.5], ["O", "8i", 0.0955, 0.7957, 0.2545]], "relaxed_in": "r²SCAN+U (U = 1.7 eV on Mn)", "starting_structure": "a guess, made by putting other elements into another crystal's structure, and relaxing or resizing it with learned potentials"}, "values": {"refractive_index_at_long_wavelengths": 2.18, "electronic_permittivity": 4.76, "refractive_index_at_589_nm": 2.27, "refractive_index_at_589_nm_by_polarisation": {"along a": 2.18, "along b": 2.35, "along c": 2.27}, "birefringence_at_long_wavelengths": 0.139, "birefringence_at_589_nm": 0.175, "abbe_number": 17, "onset_of_direct_absorption_at_1_per_μm_eV": 3.34, "onset_above_band_gap_eV": 0.04, "onset_of_direct_absorption_at_10_per_μm_eV": 3.89, "direct_absorption_at_589_nm_per_μm": 0, "efficiency_of_an_ideal_solar_cell_0.5_μm_thick_by_direct_absorption_percent": 1.8}, "ground_state": {"method": "r²SCAN+U", "program": "dft", "energy_above_hull_meV_per_atom": 0, "magnetic_order": "antiferromagnetic"}, "notes_on_the_results": {"notes": ["Every transition is moved up by 1.10 eV, which makes the least direct gap 3.32 eV, as in HSE06. That is also its band gap, to within 0.02 eV.", "The transition across r²SCAN+U's least direct gap is weak: its Kane energy 2|p|²/m is 0.14 eV, as a mean over polarisations (0.00 along a, 0.42 along b and 0.00 along c). The first transition at that point whose mean Kane energy is 1 eV or more lies 1.65 eV higher.", "Some polarisation reaches 1 per μm at 3.32 eV, and at 3.57 eV all of them do, a spread of 0.25 eV. By axis, it is first reached at 3.57 eV along a, 3.32 eV along b and 3.56 eV along c.", "Up to 10 eV, the mean ε₂, smoothed, has peaks of 4.7 at 6.0 eV, 4.3 at 7.6 eV and 3.8 at 9.3 eV."]}, "run_times": {"this_property": ["HSE06 single point with band energies (64 atoms, 8 k-points, bands at 6 k-points, spin-polarised): 4.5 min on 32 vCPUs (AMD EPYC).", "r²SCAN+U single point with independent-particle optics (64 atoms, 64 k-points, 308 empty bands, spin-polarised): 67 min on 32 vCPUs (AMD EPYC).", "r²SCAN+U single point with independent-particle optics (64 atoms, 64 k-points, 1 k-point for the optics, 222 empty bands, spin-polarised): 8.4 min on 16 vCPUs (AMD EPYC).", "Together these used 41 vCPU-hours."]}}